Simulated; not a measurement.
{"series": "the reactions of one N vacancy (at N253, a vacancy of N) in a stack of Si₃N₄ on the polar faces of Al₀.₂₅Ga₀.₇₅N, by the reagent", "what_changes": "the reagent", "about": "These values are gathered from the members' own records, and the series may have further members that aren't given here. A pair of members is compared in the methods that have both. The methods disagree on it if two put it in opposite orders, each by more than any stated margin, and it's otherwise too close to tell if one is within that margin. Signs are counted likewise. A percentage is null where the mean size is within the margin. Agreement between methods doesn't show that they're right.", "quantities": [{"quantity": "the barrier from the start, in eV", "methods_and_checks": ["Plane-wave PAW DFT, with waves that fade out about a cutoff of 510 eV and end at 561, the one k-point (¼, ¼, ¼) and 0.01 eV of Gaussian smearing. A learned potential proposed each route, and r²SCAN and HSE06 each relaxed its ends and its elastic band, unless a member's note says otherwise. The other hybrids are single points on HSE06's path, and the other functionals on r²SCAN's. Each member has its own lowest route, so the partner atoms can differ, as well as what the series changes. A route has a start and an end. Each is this route's own local minimum, with the reactants or the products side by side, and their lowest form can lie well under it. Against 10 measured activation energies of H₂'s reaction with dangling bonds and of the H's loss, with zero-point terms, HSE06 was 0.35 eV off on average (16% of their size). That missed our marks, but beat predicting no change between like cases. The others' mean misses were: HISS 0.36 eV (17%), r²SCAN 0.39 eV (18%). At the Si and Ge of a channel, its barriers counted from H₂ in the gas were on average 0.33 eV too low (21%), and its energies to free an H atom 0.48 eV too high (18%). Some of the measured barriers count from H₂ dissolved in the oxide, which could move that first error by 0.1 eV (6%) either way. Those are all in Si, SiGe, SiC or SiO₂, and no other material's, passivant's or step's energy was checked."], "members": [{"member": "H that leaves", "note": "The step is H in the N vacancy → the vacancy + H on a nearby anion, in a cell of charge +2. In HSE06 and r²SCAN the top still has the end's bonds unstretched. They change between other images, where a top of their own wasn't climbed, and could be higher. In HSE06 the path passes a well of at least 0.65 eV, so it is more than one step, and only one of its tops was climbed. In r²SCAN the path passes a well of at least 0.45 eV, so it is more than one step, and only one of its tops was climbed. In r²SCAN another route's end, with the products placed otherwise, lies 0.22 eV under this one's, so the barrier from there is that much higher.", "HSE06": 2.56, "HISS": 2.63, "r²SCAN": 2.52}, {"member": "H₂", "note": "The step is the N vacancy + H₂ → 2 H on its cations, in a cell of charge +1.", "HSE06": 0.5, "HISS": 0.49, "r²SCAN": 0.53}], "agreement": {"margin": 0.05, "all methods": {"on_each_member's_sign": {"agree": 2, "disagree": 0}, "on_each_pair's_order": {"agree": 1, "disagree": 0}}, "HISS against HSE06": {"on_each_member's_sign": {"agree": 2, "disagree": 0}, "on_each_pair's_order": {"agree": 1, "disagree": 0}, "mean_difference": 0.03, "mean_absolute_difference_as_percent_of_the_mean_size": 2.6, "mean_absolute_difference_in_changes_between_members_as_percent_of_their_mean_size": 3.9}, "r²SCAN against HSE06": {"on_each_member's_sign": {"agree": 2, "disagree": 0}, "on_each_pair's_order": {"agree": 1, "disagree": 0}, "mean_difference": -0.005, "mean_absolute_difference_as_percent_of_the_mean_size": 2.3, "mean_absolute_difference_in_changes_between_members_as_percent_of_their_mean_size": 3.4}}}, {"quantity": "the reverse barrier, in eV", "methods_and_checks": ["Plane-wave PAW DFT, with waves that fade out about a cutoff of 510 eV and end at 561, the one k-point (¼, ¼, ¼) and 0.01 eV of Gaussian smearing. A learned potential proposed each route, and r²SCAN and HSE06 each relaxed its ends and its elastic band, unless a member's note says otherwise. The other hybrids are single points on HSE06's path, and the other functionals on r²SCAN's. Each member has its own lowest route, so the partner atoms can differ, as well as what the series changes. A route has a start and an end. Each is this route's own local minimum, with the reactants or the products side by side, and their lowest form can lie well under it. Against 10 measured activation energies of H₂'s reaction with dangling bonds and of the H's loss, with zero-point terms, HSE06 was 0.35 eV off on average (16% of their size). That missed our marks, but beat predicting no change between like cases. The others' mean misses were: HISS 0.36 eV (17%), r²SCAN 0.39 eV (18%). At the Si and Ge of a channel, its barriers counted from H₂ in the gas were on average 0.33 eV too low (21%), and its energies to free an H atom 0.48 eV too high (18%). Some of the measured barriers count from H₂ dissolved in the oxide, which could move that first error by 0.1 eV (6%) either way. Those are all in Si, SiGe, SiC or SiO₂, and no other material's, passivant's or step's energy was checked."], "members": [{"member": "H that leaves", "note": "The step is H in the N vacancy → the vacancy + H on a nearby anion, in a cell of charge +2. In HSE06 and r²SCAN the top still has the end's bonds unstretched. They change between other images, where a top of their own wasn't climbed, and could be higher. In HSE06 the path passes a well of at least 0.65 eV, so it is more than one step, and only one of its tops was climbed. In r²SCAN the path passes a well of at least 0.45 eV, so it is more than one step, and only one of its tops was climbed. In r²SCAN another route's end, with the products placed otherwise, lies 0.22 eV under this one's, so the barrier from there is that much higher.", "HSE06": 2.44, "HISS": 2.42, "r²SCAN": 2.4}, {"member": "H₂", "note": "The step is the N vacancy + H₂ → 2 H on its cations, in a cell of charge +1.", "HSE06": 2.31, "HISS": 2.55, "r²SCAN": 2.28}], "agreement": {"margin": 0.05, "all methods": {"on_each_member's_sign": {"agree": 2, "disagree": 0}, "on_each_pair's_order": {"agree": 0, "disagree": 1}}, "HISS against HSE06": {"on_each_member's_sign": {"agree": 2, "disagree": 0}, "on_each_pair's_order": {"agree": 0, "disagree": 1}, "mean_difference": 0.11, "mean_absolute_difference_as_percent_of_the_mean_size": 5.5, "mean_absolute_difference_in_changes_between_members_as_percent_of_their_mean_size": 200.0}, "r²SCAN against HSE06": {"on_each_member's_sign": {"agree": 2, "disagree": 0}, "on_each_pair's_order": {"agree": 1, "disagree": 0}, "mean_difference": -0.035, "mean_absolute_difference_as_percent_of_the_mean_size": 1.5, "mean_absolute_difference_in_changes_between_members_as_percent_of_their_mean_size": 7.7}}}, {"quantity": "the reaction energy, in eV", "methods_and_checks": ["Plane-wave PAW DFT, with waves that fade out about a cutoff of 510 eV and end at 561, the one k-point (¼, ¼, ¼) and 0.01 eV of Gaussian smearing. A learned potential proposed each route, and r²SCAN and HSE06 each relaxed its ends and its elastic band, unless a member's note says otherwise. The other hybrids are single points on HSE06's path, and the other functionals on r²SCAN's. Each member has its own lowest route, so the partner atoms can differ, as well as what the series changes. A route has a start and an end. Each is this route's own local minimum, with the reactants or the products side by side, and their lowest form can lie well under it. Against 10 measured activation energies of H₂'s reaction with dangling bonds and of the H's loss, with zero-point terms, HSE06 was 0.35 eV off on average (16% of their size). That missed our marks, but beat predicting no change between like cases. The others' mean misses were: HISS 0.36 eV (17%), r²SCAN 0.39 eV (18%). At the Si and Ge of a channel, its barriers counted from H₂ in the gas were on average 0.33 eV too low (21%), and its energies to free an H atom 0.48 eV too high (18%). Some of the measured barriers count from H₂ dissolved in the oxide, which could move that first error by 0.1 eV (6%) either way. Those are all in Si, SiGe, SiC or SiO₂, and no other material's, passivant's or step's energy was checked."], "members": [{"member": "H that leaves", "note": "The step is H in the N vacancy → the vacancy + H on a nearby anion, in a cell of charge +2. In HSE06 and r²SCAN the top still has the end's bonds unstretched. They change between other images, where a top of their own wasn't climbed, and could be higher. In HSE06 the path passes a well of at least 0.65 eV, so it is more than one step, and only one of its tops was climbed. In r²SCAN the path passes a well of at least 0.45 eV, so it is more than one step, and only one of its tops was climbed. In r²SCAN another route's end, with the products placed otherwise, lies 0.22 eV under this one's, so the barrier from there is that much higher.", "HSE06": 0.12, "HISS": 0.21, "r²SCAN": 0.12}, {"member": "H₂", "note": "The step is the N vacancy + H₂ → 2 H on its cations, in a cell of charge +1.", "HSE06": -1.81, "HISS": -2.07, "r²SCAN": -1.75}], "agreement": {"margin": 0.05, "all methods": {"on_each_member's_sign": {"agree": 2, "disagree": 0}, "on_each_pair's_order": {"agree": 1, "disagree": 0}}, "HISS against HSE06": {"on_each_member's_sign": {"agree": 2, "disagree": 0}, "on_each_pair's_order": {"agree": 1, "disagree": 0}, "mean_difference": -0.085, "mean_absolute_difference_as_percent_of_the_mean_size": 18.1, "mean_absolute_difference_in_changes_between_members_as_percent_of_their_mean_size": 18.1}, "r²SCAN against HSE06": {"on_each_member's_sign": {"agree": 2, "disagree": 0}, "on_each_pair's_order": {"agree": 1, "disagree": 0}, "mean_difference": 0.03, "mean_absolute_difference_as_percent_of_the_mean_size": 3.1, "mean_absolute_difference_in_changes_between_members_as_percent_of_their_mean_size": 3.1}}}]}